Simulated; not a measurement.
{"formula": "Na2LaPuS4", "space_group": "P2/m", "property": "magnetic ground state among collinear orders", "method": {"name": "r²SCAN", "program": "dft", "known_error": "On compounds of Ce, Yb and the actinides in our tests, it told rightly whether a magnet has a net moment or is an antiferromagnet in 29 of 41, and gave moments to 30 of 43 that have no magnetic order."}, "notes": ["The moments are spins alone, and a site's is that within a sphere whose radius is about 0.4 of its atom's shortest bond.", "A label such as S2 counts that element's sites, in the structure's order.", "The values with spin–orbit coupling rest on a further run, with no atom moved and the spins started along c. All the others leave it out. A small change in an actinide's spin doesn't show that the coupling matters little.", "A partly filled 5f shell has several states in r²SCAN, and a calculation can end in one that is up to 0.1 eV per atom above the lowest, with another gap and another ranking of the magnetic orders.", "The moments on plutonium are the spins alone, without the orbital moment, which opposes the spin and is usually as large or larger. The real moments on plutonium, and their order, may be quite different, or they may vanish. With five 5f electrons plutonium's real moment is about 1 μB at most, and with six it is zero, so a larger spin here doesn't mean a larger real moment.", "r²SCAN puts the filled 5f levels of plutonium too high and the empty ones too low, so the real gap may be much wider than r²SCAN's.", "With spin–orbit coupling a gap in r²SCAN is usually too narrow, so it needn't be nearer the real one than the gap without."], "caution": "Some of these results are doubtful; see the notes after them.", "values": {"magnetic_order": "ferromagnetic", "kind_of_order_is_decided_in_this_method": false, "net_moment_μB_per_formula_unit": 5.0, "magnetisation_T": 0.29, "site_moments_μB": {"Pu": 4.74, "S2": -0.04}, "with_spin_orbit": {"sizes_of_spin_moments_μB": {"Pu": 4.56}, "net_spin_moment_μB_per_formula_unit": 4.84}, "without_it_on_the_same_k_points": {"sizes_of_spin_moments_μB": {"Pu": 4.74}, "net_spin_moment_μB_per_formula_unit": 5.0}, "list_of_orders": [{"order": "spins opposed in all of the Pu–Pu pairs at 4.17 Å, all at 7.03 Å and all at 7.19 Å", "energy_meV_per_magnetic_atom": -0.8}, {"order": "spins opposed in all of the Pu–Pu pairs at 4.17 Å, none at 7.03 Å and all at 7.19 Å", "energy_meV_per_magnetic_atom": -0.7}, {"order": "spins opposed in all of the Pu–Pu pairs at 4.17 Å, none at 7.03 Å and none at 7.19 Å", "energy_meV_per_magnetic_atom": -0.6}, {"order": "spins opposed in all of the Pu–Pu pairs at 4.17 Å, all at 7.03 Å and none at 7.19 Å", "energy_meV_per_magnetic_atom": -0.3}, {"order": "parallel spins", "energy_meV_per_magnetic_atom": 0}]}, "structure": {"cell": {"a": 7.027, "b": 4.173, "c": 7.186, "beta": 110.04}, "sites": [["Na", "1a", 0, 0, 0], ["Na", "1f", 0, 0.5, 0.5], ["La", "1e", 0.5, 0.5, 0], ["Pu", "1g", 0.5, 0, 0.5], ["S", "2m", 0.2643, 0, 0.7481], ["S", "2n", 0.2679, 0.5, 0.263]], "relaxed_in": "r²SCAN", "starting_structure": "a calculated one from the Alexandria database"}, "ground_state": {"method": "r²SCAN", "program": "dft", "energy_above_hull_meV_per_atom": 3}, "notes_on_the_results": {"notes": ["By their coarse meshes of k-points, the list's energies can be several meV off.", "The lowest orders that were compared lie within 1 meV per magnetic atom of each other, so in this method the crystal would order only below about 10 K, if at all, unless other pairs of spins couple more strongly.", "The magnetic order is undecided, since the lowest states are too close to rank with confidence. One of them has opposed spins and no net moment, and the values are for another.", "No state is clearly lower than this one, of those found from eight collinear starts. The list's distances and energies, per Pu, are from rougher runs with fewer k-points, on the structure relaxed from parallel spins. With the full k-points, and relaxed only where that promised a gain, the best other state lies 0.2 meV per Pu lower. That is so slight that parallel spins are shown by convention. The gap depends on the order: in r²SCAN and on the same k-points, another state, with opposed spins and no net moment, has a gap that is 0.23 eV wider. In the rougher runs, an opposed order at −0.6 meV per Pu has a gap in r²SCAN that is 0.31 eV wider than parallel spins'. The list leaves out further states, from −0.2 up."]}}